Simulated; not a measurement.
{"formula": "LuFe2O4", "space_group": "R-3m", "property": "relaxed structure and ground state", "method": {"name": "r²SCAN+D4", "program": "dft", "in_general": "The crystal is relaxed with density functional theory in a plane-wave PAW code, using r²SCAN+D4, with spin. That is r²SCAN, a meta-GGA functional, with the D4 correction for dispersion forces. DFT starts from a learned potential's guess (PET-MAD or PET-OMat) where that lies near the starting structure, and from the starting structure too where the guess goes far. A few collinear magnetic orders are tried wherever a moment survives, and the relaxation keeps the starting symmetry unless such an order lowers it. All this is at 0 K, for perfectly ordered crystals, without zero-point energy, spin–orbit coupling or a Hubbard U. D4 adds an attraction between pairs of atoms, whose strength goes by their elements, their numbers of neighbours and their estimated charges, and a term for triples. For many elements the pairs' strength can change abruptly with the number of neighbours, which put steps of up to 40 meV per atom in the energies of their measured crystals as we scaled the cells. Such steps turned up with Be, Na, Mg, K, Ca, Cr, Mn, Fe, Co, Ni, Rb, Sr, Tc, Ru, Pd, In, Sn, Cs, Ba, Eu, Re, Os, Tl and Pb, though seldom with some of them. Smaller ones, of up to about 7 meV per atom, also turned up with some of the other elements, most often Mo and W."}, "notes": ["The dispersion term of r²SCAN+D4 can change abruptly with an atom's number of neighbours. As we scaled measured crystals' cells, this put steps of up to 39 meV per atom in the energies of some with Fe. We didn't check this crystal or its elements' references for such a step. One could make its cell and energy wrong."], "values": {"volume_Å3_per_atom": 11.95, "density_g_per_cm3": 6.96, "formation_energy_eV_per_atom": -2.407, "band_gap_eV": 0.46, "least_direct_gap_eV": 0.46, "magnetic_order": "antiferromagnetic", "net_spin_moment_μB_per_formula_unit": 0.0, "largest_atomic_spin_moment_μB": 3.54}, "structure": {"cell": {"a": 3.411, "c": 24.92}, "sites": [["Lu", "3a", 0, 0, 0], ["Fe", "6c", 0, 0, 0.2128], ["O", "6c", 0, 0, 0.1272], ["O", "6c", 0, 0, 0.2916]], "relaxed_in": "r²SCAN+D4", "starting_structure": "a calculated one from the Materials Project", "before_relaxation": {"space_group": "R-3m", "cell": {"a": 3.471, "c": 25.368}, "sites": [["Lu", "3a", 0, 0, 0], ["Fe", "6c", 0, 0, 0.2143], ["O", "6c", 0, 0, 0.1284], ["O", "6c", 0, 0, 0.293]]}}, "notes_on_the_results": {"notes": ["Relaxed LuFe₂O₄: space group R-3m, 7 atoms in the primitive cell, 11.95 Å³ per atom, 6.96 g/cm³", "Neighbours: Lu has 6 O at 2.23 Å [LuO₆ octahedron, angles 80 to 100°]. Fe has 5 O (1 at 1.96, 3 at 1.98 and 1 at 2.13 Å) [FeO₅ trigonal bipyramid]. O1 has 4 Fe (3 at 1.98 and 1 at 2.13 Å). O2 has 1 Fe at 1.96 Å and 3 Lu at 2.23 Å. The shortest Fe–Fe distance is 3.03 Å, Lu–Lu 3.41 Å and Lu–Fe 3.59 Å.", "Formation energy: −2.407 eV per atom, from hcp Lu (space group P6_3/mmc, ferromagnetic in r²SCAN+D4, unlike the real metal; the moments lower it by about 25 meV per atom), ferromagnetic bcc Fe (space group Im-3m) and O₂ molecules.", "Magnetism: antiferromagnetic, with no net moment. Spins are opposed in 1/3 of the Fe–Fe pairs at 3.03 Å and in 2/3 at 3.41 Å. The moments within atomic spheres, whose radii are about 0.4 of each atom's shortest bond and so grow with it, are Fe ±3.54, O1 ±0.14, O2 ±0.09 μB.", "This is the lowest state found from 11 collinear starts. On the structure relaxed from parallel spins, rougher runs with fewer k-points give the states these energies in meV per Fe, by the share of Fe–Fe pairs that are opposed: this order (1/3 at 3.03 Å, 2/3 at 4.58 Å and 2/3 at 6.29 Å), −60; 1/3 at 3.03 Å, 2/3 at 4.58 Å and 1/3 at 6.29 Å, −59; 1/3 at 3.03 Å, all at 4.58 Å and 1/3 at 6.29 Å, −56; 1/3 at 3.03 Å, all at 4.58 Å and 2/3 at 6.29 Å, −55; parallel, 0; all at 3.03 Å, all at 4.58 Å and all at 6.29 Å, +58. With each relaxed and with the full k-points, this state lies 76 meV per Fe below parallel spins. The list leaves out further states, from −23 up. In the list, the states at −56, −55, 0 and +58 are metals.", "This order strains the crystal by up to 0.9% and shifts atoms by up to 0.09 Å, which is averaged out in the structure above.", "Band gap (r²SCAN+D4): 0.46 eV, direct. That is in the zone of the magnetic cell, which is 4 times as large as the crystal's primitive cell and folds its bands."]}, "run_times": {"this_calculation": ["r²SCAN+D4 single point, 8 runs: from 5 s (7 atoms, 121 k-points, spin-polarised) to 20 s (7 atoms, 1,058 k-points, spin-polarised) on 4 vCPUs, summing to 80 s.", "r²SCAN+D4 single point, 10 runs (spin-polarised): from 4 s (14 atoms, 196 k-points, light settings) to 33 s (28 atoms, 392 k-points) on 16 vCPUs, summing to 2.1 min.", "r²SCAN+D4 relaxation, 4 runs (spin-polarised): from 7 s (7 atoms, 578 k-points, 6 steps) to 15 s (28 atoms, 60 k-points, 6 steps) on 16 vCPUs (AMD EPYC), summing to 43 s.", "r²SCAN+D4 single point, 2 runs (spin-polarised, light settings): 34 s (14 atoms, 169 k-points) and 48 s (7 atoms, 338 k-points) on 4 vCPUs.", "r²SCAN+D4 single point with band energies, 3 runs (28 atoms, 392 k-points, spin-polarised): from 48 s (bands at 60 k-points) to 69 s (bands at 150 k-points) on 16 vCPUs (AMD EPYC), summing to 2.8 min.", "Together these used 1.7 vCPU-hours."]}}